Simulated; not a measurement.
{"formula": "CdSiN2", "space_group": "Pna2_1", "property": "elastic stiffness", "method": {"name": "r²SCAN, from the stresses under strains of about 1% with the atoms relaxed, at 0 K", "program": "dft", "known_error": "In our tests of r²SCAN on semiconductors and insulators without moments, the bulk modulus was typically 6% from the measured one (167 crystals), and the shear modulus 4%, mostly too high (57)."}, "notes": ["The constants are the independent ones, in Voigt's notation, with x along a and y in the plane of a and b.", "The first three moduli are a polycrystal's, as Hill's means of Reuss's and Voigt's bounds, and they give the sound speeds and the Debye temperature. The hydrostatic bulk modulus is a single crystal's, in the limit of zero pressure. The minimum conductivity is Cahill's estimate of what vibrations alone would carry in the same solid fully disordered, at high temperature, and isn't the crystal's.", "An elastically stable crystal can still have unstable vibrations.", "The remaining notes are on the crystal's structure and ground state.", "The gap in r²SCAN is typically 20 to 30% too narrow, by our tests."], "caution": "The crystal's structure or ground state is in some doubt; see the notes after the results.", "structure": {"cell": {"a": 5.379, "b": 6.714, "c": 5.25}, "sites": [["Cd", "4a", 0.0756, 0.1241, 0], ["Si", "4a", 0.0628, 0.6248, 0.0036], ["N", "4a", 0.0375, 0.5801, 0.3303], ["N", "4a", 0.1244, 0.1696, 0.4274]], "relaxed_in": "r²SCAN", "starting_structure": "a calculated one from the Alexandria database"}, "values": {"bulk_modulus_GPa": 190, "shear_modulus_GPa": 96.8, "young_modulus_GPa": 248, "poisson_ratio": 0.28, "elastically_stable": true, "elastic_constants_GPa": {"C11": 307, "C12": 145, "C13": 87.8, "C22": 311, "C23": 132, "C33": 372, "C44": 104, "C55": 71.5, "C66": 112}, "density_g_per_cm3": 5.9, "hydrostatic_bulk_modulus_GPa": 190, "bulk_modulus_bounds_GPa": [190, 191], "shear_modulus_bounds_GPa": [94.4, 99.1], "universal_anisotropy_index": 0.26, "bulk_over_shear_modulus": 1.97, "young_moduli_along_x_y_z_GPa": [238, 219, 312], "linear_compressibilities_along_x_y_z_per_TPa": [2.05, 1.56, 1.65], "longitudinal_sound_speed_km_per_s": 7.36, "transverse_sound_speed_km_per_s": 4.05, "mean_sound_speed_km_per_s": 4.51, "debye_temperature_K": 589, "minimum_lattice_thermal_conductivity_W_per_m_K": 1.7}, "ground_state": {"method": "r²SCAN", "program": "dft", "energy_above_hull_meV_per_atom": 17, "magnetic_order": "none"}, "notes_on_the_results": {"notes": ["The remaining notes are on the crystal's structure and ground state.", "Learned potentials relaxed some other structures of this formula and put them higher, and DFT didn't calculate them, so one may still be lower."]}, "run_times": {"this_property": ["r²SCAN relaxation in a fixed cell for the elastic constants, 7 runs (16 atoms, 96 k-points): from 28 s (5 steps) to 84 s (2 steps) on 4 vCPUs, summing to 5.2 min."]}}